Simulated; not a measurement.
{"formula": "Sr4Y2Fe6O15", "space_group": "Fmm2", "property": "relaxed structure and formation energy", "method": {"name": "r²SCAN+U (U = 2.5 eV on Fe)", "program": "dft", "known_error": "On oxides and halides with a U in our tests, it missed measured formation enthalpies by 0.03 eV per atom and volumes by 1% on average. Its competing phases and elements may have used any of our builds. Put on one zero, their energies agreed within 0.13 meV per atom in nine of ten, but about one magnetic run in fifty ended in another state."}, "notes": ["A learned potential took the relaxation's first steps, and DFT finished it. No distortion of lower symmetry was looked for, except any that an order of spins or orbitals brings, so the crystal may be unstable against one.", "The hull is built from a list of measured and predicted phases of these elements, in the same method. Most of those were relaxed by a learned potential and then loosely by DFT, which in a few left the potential's cell as it was.", "The energies of the metals with a U, and of O₂, F₂ and Cl₂, each have a shift that is fitted to measured formation enthalpies.", "A label such as Sr1 counts that element's sites, in the structure's order.", "The formation energy is relative to fcc Sr (ferromagnetic in r²SCAN, unlike the real metal; the moments lower that metal by about 8 meV per Sr atom), hcp Y (ferromagnetic in r²SCAN, unlike the real metal; the moments lower that metal by about 40 meV per Y atom), Fe's fitted energy and O₂'s fitted energy.", "In our tests on oxides, the gap in r²SCAN with a U missed measured ones by 0.5 eV on average, and was about as often too wide as too narrow.", "r²SCAN+U can choose the wrong magnetic order, or give one to a crystal that really has none.", "With a U, an order of the d orbitals can distort a crystal far more than it really does."], "caution": "Some of these results are doubtful; see the notes after them.", "values": {"formation_energy_eV_per_atom": -2.504, "energy_above_hull_meV_per_atom": 63, "band_gap_eV": 0.92, "density_g_per_cm3": 5.25, "volume_Å3_per_atom": 12.94, "magnetic_order": "antiferromagnetic", "kind_of_order_is_decided_in_this_method": true, "net_moment_μB_per_formula_unit": 0.0, "dimensions_of_bonding": 3, "is_polar": false, "nearest_neighbours_Å": {"Fe–O": 1.84, "Y–O": 2.3, "Sr–O": 2.54}, "neighbours": {"Sr1": "10 O at 2.63 to 3.25 Å and 2 Fe at 3.21 Å [1 more O at 3.48 Å]", "Sr2": "10 O (7 at 2.54 to 2.76 and 3 at 3.16 to 3.31 Å) and 2 Fe at 3.25 Å [1 more O at 3.54 Å]", "Y": "8 O at 2.30 to 2.51 Å [YO₈ cube]", "Fe1 and Fe3": "5 O at 1.84 to 2.00 Å [FeO₅ square pyramid]", "Fe2": "5 O at 1.93 to 2.23 Å [FeO₅ square pyramid]", "O1 and O6": "2 Fe at 1.93 to 1.94 Å (174 to 180° apart) and 4 Sr at 2.54 to 2.68 Å", "O2, O5, O7 and O8": "2 Fe at 1.97 to 2.00 Å (149 to 160° apart), 2 Y at 2.36 to 2.51 Å and 2 Sr at 3.04 to 3.31 Å", "O3 and O4": "2 Fe at 1.97 to 1.99 Å (139 to 141° apart) and 2 Y at 2.30 to 2.31 Å", "O9 and O10": "2 Fe (1 at 1.84 to 1.85 and 1 at 2.13 to 2.23 Å) (171 to 173° apart) and 4 Sr at 2.71 to 2.76 Å"}, "shortest_distances_of_other_pairs_Å": {"Y–Fe": 3.3, "Sr–Sr": 3.56, "Fe–Fe": 3.71, "Y–Y": 3.8}, "lowest_mixture_of_other_formulas": [{"formula": "Sr2YFe3O8", "space_group": "P4/mmm", "share_of_atoms": 0.691, "formation_energy_eV_per_atom": -2.584, "structure_is_from": "the Materials Project"}, {"formula": "Sr2Fe2O5", "space_group": "Ima2", "share_of_atoms": 0.222, "formation_energy_eV_per_atom": -2.415}, {"formula": "Y2O3", "space_group": "Ia-3", "share_of_atoms": 0.062, "formation_energy_eV_per_atom": -3.96, "structure_is_from": "the Materials Project"}, {"formula": "Fe", "share_of_atoms": 0.025}], "energy_above_that_mixture_meV_per_atom": 63}, "structure": {"cell": {"a": 7.597, "b": 7.726, "c": 23.801}, "sites": [["Sr", "8c", 0, 0.2306, 0], ["Sr", "8c", 0, 0.2329, 0.1568], ["Y", "8c", 0, 0.2493, 0.3294], ["Fe", "8d", 0.2444, 0, 0.4107], ["Fe", "8d", 0.2445, 0, 0.5773], ["Fe", "8d", 0.245, 0, 0.7482], ["O", "4a", 0, 0, 0.0814], ["O", "4a", 0, 0, 0.2661], ["O", "4a", 0, 0, 0.383], ["O", "4a", 0, 0, 0.7776], ["O", "4a", 0, 0, 0.8964], ["O", "8b", 0.25, 0.25, 0.0775], ["O", "8b", 0.25, 0.25, 0.2704], ["O", "8b", 0.25, 0.25, 0.3892], ["O", "8d", 0.2244, 0, 0.4882], ["O", "8d", 0.2279, 0, 0.671]], "relaxed_in": "r²SCAN+U (U = 2.5 eV on Fe)", "before_relaxation": {"source": "a calculated one from the Materials Project", "space_group": "Fmmm", "cell": {"a": 7.72, "b": 7.896, "c": 23.378}, "sites": [["Sr", "16m", 0, 0.2357, 0.0808], ["Y", "8c", 0, 0.25, 0.25], ["Fe", "8g", 0.2528, 0, 0], ["Fe", "16n", 0.2445, 0, 0.3306], ["O", "4a", 0, 0, 0], ["O", "8e", 0.25, 0.25, 0], ["O", "8i", 0, 0, 0.1831], ["O", "8i", 0, 0, 0.3034], ["O", "16j", 0.25, 0.25, 0.1882], ["O", "16n", 0.2223, 0, 0.4124]]}}, "notes_on_the_results": {"notes": ["The crystal's structure is within 0.1 Å of space group Fmmm.", "The crystal's relaxation began in space group Fmmm with 27 atoms in the primitive cell, and didn't keep that symmetry.", "Through its 10 O, each Sr shares faces with 4 Sr, 1 Y and 4 Fe, edges with 1 Sr and 4 Fe, and corners with 7 Sr and 3 Y. Through its 8 O, Y shares faces with 2 Sr, edges with 4 Y and 8 Fe, and corners with 6 Sr. Through their 5 O, Fe1 and Fe3 each share faces with 2 Sr, edges with 2 Sr and 4 Y, and corners with 5 Fe (Fe–O–Fe 139 to 173°). Through its 5 O, Fe2 shares faces with 4 Sr, edges with 4 Sr, and corners with 5 Fe (Fe–O–Fe 171 to 180°).", "No other structure of this formula was found to lie lower.", "The lowest calculated mixture of competing phases rests on the fitted energy of Fe, with which that metal's compounds are usually off by 0.1 eV for each of its atoms, and seldom by over 0.3. Alloys and other metal-rich compounds of Fe are left out in r²SCAN+U, and one of them might lower the mixture.", "Occupations of the d shells' natural orbitals, out of 1 for each spin, with U = 2.5 eV on Fe: Fe2, majority 1.00, 0.99 × 2, 0.98, 0.93 and minority 0.96, 0.20, 0.10, 0.08, 0.07; Fe1, majority 1.00 × 3, 0.98 × 2 and minority 0.27, 0.26, 0.16 × 2, 0.09; Fe3, majority 1.00 × 3, 0.99, 0.98 and minority 0.26, 0.24, 0.19, 0.16, 0.08.", "The electrons with a U may settle in several states, and this is the lowest that a search found in this cell. The orbitals with a U have less symmetry than the starting structure, and the atoms were free to follow.", "Whether the band gap is direct is left open, since the calculated cell is nearly 2 copies of a smaller one, whose bands it folds together."]}, "run_times": {"relaxation_and_ground_state": ["The learned potential PET-OMat, first guess at the structure, which DFT may not use (27 atoms): 9 s on 4 vCPUs (AMD EPYC).", "r²SCAN+U single point, 3 runs (27 atoms): from 57 s (25 k-points, spin-polarised) to 82 s (72 k-points, light settings) on 4 vCPUs (AMD EPYC), summing to 3.6 min.", "r²SCAN+U single point, 8 runs (spin-polarised): from 36 s (27 atoms, 72 k-points, light settings) to 9.1 min (27 atoms, 120 k-points) on 16 vCPUs (AMD EPYC), summing to 16 min.", "r²SCAN+U search for the lowest filling of the orbitals, 4 runs (27 atoms, 9 k-points, spin-polarised, light settings): 4.5 to 7.5 min each on 4 vCPUs (AMD EPYC), summing to 24 min.", "r²SCAN+U single point, 9 runs (27 atoms, spin-polarised): from 30 s to 97 s (both of those: 18 k-points, light settings) on 4 vCPUs (AMD EPYC), summing to 8.6 min.", "r²SCAN+U single point, 50 runs (spin-polarised): from 21 s to 93 s (both of those: 27 atoms, 72 k-points, light settings) on 16 vCPUs, summing to 36 min.", "r²SCAN+U relaxation, 13 runs (spin-polarised): from 44 s (27 atoms, 100 k-points, 2 steps) to 11 min (27 atoms, 120 k-points, 30 steps) on 16 vCPUs (AMD EPYC), summing to 42 min.", "r²SCAN+U single point with band energies, 2 runs (27 atoms, 120 k-points, spin-polarised): 61 s (bands at 34 k-points) and 1.7 min (bands at 116 k-points) on 16 vCPUs (AMD EPYC).", "Together these used 28 vCPU-hours."]}}